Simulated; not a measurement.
{"formula": "RbBa2P5O15", "space_group": "Pc", "property": "relaxed structure and ground state", "method": {"name": "rev-vdW-DF2", "program": "VASP 6.6.1", "in_general": "The crystal is relaxed with density functional theory in VASP, a plane-wave PAW code, using rev-vdW-DF2, a nonlocal van der Waals functional, with spin. DFT starts from a learned potential's guess (PET-MAD or PET-OMat) where that lies near the starting structure, and from the starting structure too where the guess goes far. A few collinear magnetic orders are tried wherever a moment survives, and the relaxation keeps the starting symmetry unless such an order lowers it. All this is at 0 K, for perfectly ordered crystals, without zero-point energy, spin–orbit coupling or a Hubbard U. VASP gives the energies, forces and stresses, and our own optimiser moves the atoms and the cell, with the stress corrected for the finite cutoff."}, "values": {"volume_Å3_per_atom": 15.08, "density_g_per_cm3": 3.61, "formation_energy_eV_per_atom": -2.562, "band_gap_eV": 5.17, "least_direct_gap_eV": 5.21, "magnetic_order": "none"}, "structure": {"cell": {"a": 8.709, "b": 7.322, "c": 13.891, "beta": 128.46}, "sites": [["Rb", "2a", 0.0005, 0.1383, 0.0018], ["Ba", "2a", 0.1845, 0.3405, 0.3802], ["Ba", "2a", 0.592, 0.3728, 0.29], ["P", "2a", 0.0919, 0.3958, 0.6072], ["P", "2a", 0.3926, 0.1595, 0.9854], ["P", "2a", 0.4175, 0.1511, 0.783], ["P", "2a", 0.7599, 0.3471, 0.6188], ["P", "2a", 0.8072, 0.0493, 0.1883], ["O", "2a", 0.1987, 0.4521, 0.1994], ["O", "2a", 0.2375, 0.2266, 0.6434], ["O", "2a", 0.2966, 0.0134, 0.4808], ["O", "2a", 0.3267, 0.2136, 0.8516], ["O", "2a", 0.3609, 0.3274, 0.0344], ["O", "2a", 0.422, 0.0519, 0.2756], ["O", "2a", 0.5762, 0.3603, 0.4877], ["O", "2a", 0.5942, 0.2657, 0.8304], ["O", "2a", 0.6232, 0.1254, 0.0552], ["O", "2a", 0.7567, 0.1652, 0.6828], ["O", "2a", 0.8115, 0.1248, 0.2906], ["O", "2a", 0.8184, 0.5001, 0.7072], ["O", "2a", 0.937, 0.2946, 0.6153], ["O", "2a", 0.9831, 0.0811, 0.1951], ["O", "2a", 0.9922, 0.4403, 0.4746]], "relaxed_in": "rev-vdW-DF2", "starting_structure": "a measured one from the Crystallography Open Database", "before_relaxation": {"space_group": "Pc", "cell": {"a": 8.681, "b": 7.312, "c": 13.837, "beta": 128.5}, "sites": [["Rb", "2a", 0, 0.1419, 0], ["Ba", "2a", 0.1846, 0.3415, 0.3802], ["Ba", "2a", 0.5922, 0.3731, 0.2901], ["P", "2a", 0.092, 0.395, 0.6084], ["P", "2a", 0.3895, 0.158, 0.984], ["P", "2a", 0.4145, 0.1497, 0.7819], ["P", "2a", 0.761, 0.3446, 0.6209], ["P", "2a", 0.8058, 0.0506, 0.1867], ["O", "2a", 0.1997, 0.4541, 0.1991], ["O", "2a", 0.2359, 0.2261, 0.6442], ["O", "2a", 0.291, 0.0118, 0.4781], ["O", "2a", 0.3274, 0.2117, 0.851], ["O", "2a", 0.3575, 0.3255, 0.0327], ["O", "2a", 0.4195, 0.0506, 0.2748], ["O", "2a", 0.5796, 0.3578, 0.4915], ["O", "2a", 0.5911, 0.2612, 0.8286], ["O", "2a", 0.6195, 0.1222, 0.0555], ["O", "2a", 0.7635, 0.1626, 0.6838], ["O", "2a", 0.8168, 0.1234, 0.2912], ["O", "2a", 0.8184, 0.4955, 0.7093], ["O", "2a", 0.9381, 0.2991, 0.6175], ["O", "2a", 0.9764, 0.0848, 0.1891], ["O", "2a", 0.9928, 0.4389, 0.4768]]}}, "measured": ["Measured at 173 K: a = 8.681 Å, b = 7.312 Å, c = 13.837 Å and β = 128.50° (Zhao et al., Journal of the American Chemical Society, 2014; COD 4121993). The relaxed volume is 0.9% larger. In the measured cell, the relaxed fractional coordinates put every atom within 0.07 Å of its measured place."], "notes_on_the_results": {"notes": ["Relaxed RbBa₂P₅O₁₅: space group Pc, 46 atoms in the primitive cell, 15.08 Å³ per atom, 3.61 g/cm³", "Neighbours: Rb has 10 O at 2.81 to 3.53 Å [2 more O at 3.73 to 3.79 Å]. Ba1 and Ba2 have 8 O at 2.63 to 3.09 Å [1 more O at 3.49 to 3.59 Å]. P1, P2, P3, P4 and P5 have 4 O at 1.49 to 1.66 Å. O1, O5 and O15 have 1 P at 1.50 to 1.51 Å, 2 Ba at 2.72 to 2.96 Å and 1 Rb at 3.10 to 3.19 Å. O2 and O10 have 2 P at 1.61 to 1.66 Å (128 to 137° apart) and 1 Rb at 3.20 to 3.53 Å. O3 and O6 have 1 P at 1.49 to 1.50 Å, 1 Ba at 2.64 to 2.72 Å and 1 Rb at 2.98 to 3.31 Å. O4, O9 and O13 have 2 P at 1.60 to 1.64 Å (130 to 139° apart). O7 and O12 have 1 P at 1.50 Å and 2 Ba at 2.75 to 2.98 Å. O8 and O14 have 1 P at 1.49 to 1.50 Å, 1 Ba at 2.70 to 2.77 Å and 1 Rb at 2.81 to 2.93 Å. O11 has 1 P at 1.50 Å, 2 Ba at 2.63 and 3.09 Å and 1 Rb at 3.00 Å. The shortest Ba–P distance is 3.40 Å and Rb–P 3.56 Å.", "Formation energy: −2.562 eV per atom, from bcc Rb (space group Im-3m), bcc Ba (space group Im-3m), black P (space group Cmce; measured enthalpies usually start from red P or else from white P, which lies higher) and O₂ molecules.", "Magnetism: no moments survive from a start with parallel spins.", "Band gap (rev-vdW-DF2): 5.17 eV, indirect, from the zone-boundary point k = (0.5, 0.5, 0) to Γ. The least direct gap is 5.21 eV, at Γ. Here k is in the reciprocal axes of the conventional cell."]}, "run_times": {"this_calculation": ["The learned potential PET-MAD, first guess at the structure, which DFT may not use (46 atoms): 21 s on 4 vCPUs (AMD EPYC).", "VASP, rev-vdW-DF2 single point, 2 runs (46 atoms): 6.0 min (8 k-points, spin-polarised, light settings) and 8.0 min (36 k-points) on 32 vCPUs (AMD EPYC).", "The learned potential PET-OMat, finite-difference Hessian to precondition DFT's relaxation (46 atoms): 23 s on 4 vCPUs (AMD EPYC).", "VASP, rev-vdW-DF2 relaxation (46 atoms, 8 k-points, 4 steps): 12 min on 32 vCPUs (AMD EPYC).", "VASP, rev-vdW-DF2 single point with band energies (46 atoms, 18 k-points, bands at 81 k-points): 30 min on 32 vCPUs (AMD EPYC).", "Together these used 30 vCPU-hours."]}}